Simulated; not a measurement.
{"title": "Next cycle's ligand exchange, on α-cristobalite SiO₂(101) with 4.9 single silanols per nm²: first GeCl₄ binds at O–H and loses Cl as HCl; then H₂O replaces the grafted group's Cl with OH, releasing HCl (three times); and in this step GaMe₃ binds at the grafted group's O–H and loses Me as CH₄", "sort": "next cycle's ligand exchange", "process": "Steps of this sort occur in a precursor's half-cycle of atomic layer deposition. These molecules and this surface are one of many combinations that were calculated for comparison, and need not be a working process.", "equation": "Ge–O–H* + GaMe₃ → Ge–O–GaMe₂* + CH₄", "notation": "A star marks what is bound to the surface. The atoms before a grafted atom count the surface's hydrogens that its ligands have taken, and it may be bonded to more. Me is methyl.", "surface": "α-cristobalite SiO₂(101) with 4.9 single silanols per nm², carrying the product of O–H* + GeCl₄ → O–GeCl₃* + HCl, and then of O–GeCl₃* + H₂O → O–GeCl₂(OH)* + HCl, and then of O–GeCl₂(OH)* + H₂O → O–GeCl(OH)₂* + HCl, and then of O–GeCl(OH)₂* + H₂O → O–Ge(OH)₃* + HCl. Its Ge atom is bonded to one O of the face's own", "molecules": ["GeCl₄, germanium tetrachloride", "H₂O, water", "GaMe₃, trimethylgallium (TMGa)", "CH₄, methane"], "series": [{"series": "on α-cristobalite SiO₂(101) with 4.9 single silanols per nm²: first GeCl₄ binds at O–H and loses Cl as HCl; then H₂O replaces the grafted group's Cl with OH, releasing HCl (three times); and in this step MMe₃ binds at the grafted group's O–H and loses Me as CH₄", "what_changes": "the central atom M", "here": "Ga"}, {"series": "on α-cristobalite SiO₂(101) with 4.9 single silanols per nm², at a grafted M–OH: GaMe₃ binds at O–H and loses Me as CH₄", "what_changes": "the hydroxide or amide that is grafted beneath", "here": "Ge(OH)₃"}], "method": {"slab": "The slab was cut from the bulk crystal, with two sheets of tetrahedra. Its lowest layers are held at the bulk's places, and their cut bonds are capped with H. Its top was annealed with the learned potential PET-MAD-S 1.6, and r²SCAN+rVV10 then chose among several forms. The cell has r²SCAN+rVV10's own lattice constants. For this record DFT relaxed all but the 40 held atoms of the slab's 118 (GeSi₃₂H₁₈O₆₇), in a periodic cell of 12.86 by 12.86 Å at 99° (1.63 nm²) that is 27.5 Å high. Any DFT that went into making the slab beforehand, as for its lattice constants, was done in our DFT code, another plane-wave PAW code.", "dft": "Plane-wave PAW DFT in VASP 6.6.1, with a cutoff of 500 eV, the Γ point alone, Gaussian smearing of 0.01 eV and a dipole correction. Each gas is one molecule in a box, at the same cutoff. The PAW datasets are VASP's C_GW_new, Ga_d, Ge_d, H_GW, O_GW_new and Si, whose projectors are applied in real space on slabs. Structures were converged on r²SCAN+rVV10's own forces, to 0.03 eV/Å unless a doubt says otherwise, by our optimiser, in which a learned potential only chooses the next point. Each energy is then a single point from a fresh start, with its total moment held at a whole number. Where a closed shell on a slab had orbitals that polarise easily, or a narrow gap, a start with opposed moments was tried too, and a triplet if that won, if the gap was narrow or, in r²SCAN+rVV10, if one atom had filled and empty levels close together. A molecule with a small gap was tried at other total moments. Other methods began from r²SCAN+rVV10's moments, and on a slab kept an open shell's total. The lowest state is given, and that search can miss a lower one. The values in HSE06-D3(BJ), rev-vdW-DF2 and RPBE are such single points on r²SCAN+rVV10's structures, and not those methods' own minima or saddles. RPBE has no dispersion term, so can put a state that dispersion binds, as it does a large adsorbed molecule, far too high. Short launches in RPBE start each run, seed its spins, and print the charges of r²SCAN+rVV10's orbitals, which they then hold still. Their energies and forces, of which VASP can warn, aren't used.", "search": "Paths were searched with the potential PET-MAD (PET-MAD-S 1.6, learned from r²SCAN without spin), with D3(BJ) added. From 8 choices of reacting atoms it relaxed 224 poses with the bonds half made, tried to climb from 32 of them to saddles, and drove the bonds from 20 other starts, and found 52 paths, repeats included. The choices were of these sorts: at an OH bonded to one Ge, with that group's own hydrogen; at an OH bonded to one Ge, with the proton of a neighbour, an OH bonded to one Ge. A second learned potential made 178 further searches for saddles and relaxed 200 poses of the adsorbed gas. The path that is given began as the second potential's proposal. 6 of the lowest paths were then tried in DFT. The record gives one that runs downhill from the gas if there is one, and otherwise the lowest, preferring those without side reactions. Each saddle has a negative curvature in DFT, and was followed down on both sides. A lower path, or another reaction altogether, may exist. Any barrier between the gas and the path's start wasn't searched for in DFT.", "clusters": "A value “on a cluster” is the slab's in HSE06-D3(BJ), plus the named method's less HSE06-D3(BJ)'s on C3H13GaGeO, which is cut from each structure around the reacting atoms, with H on its 3 cut bonds. A gas is its own cluster. Those runs are PySCF's, all-electron and scalar-relativistic (X2C), with density fitting and no counterpoise correction. The functionals are in x2c-TZVPPall with added diffuse functions, and the VV10 and rVV10 terms are evaluated on densities that were converged without them. CCSD(T) is on restricted Hartree–Fock orbitals in x2c-TZVPPall, with a frozen core, and without the empty natural orbitals that MP2 and HSE06 hardly fill. MP2 adds those orbitals and the step to x2c-QZVPPall with diffuse functions, without extrapolating. Whatever the cluster leaves out, such as most of a molecule's binding by dispersion, stays the hybrid's. As a test of the cut, the change from r²SCAN+rVV10 to HSE06-D3(BJ) in the barrier differs by 0.03 eV between cluster and slab, or 4% of that value. In six other cases, ωB97M-V's values on a cluster lay a mean 0.07 eV (6%) from its values on the whole slab in our DFT code, mostly binding more, and 0.19 eV (25%) for one adsorption.", "zero_point_terms": "They are harmonic, from the vibrations of 16 atoms at and around the reacting bonds, with all the others held. Each is for r²SCAN+rVV10's own states, and needn't suit a method whose value is between others. DFT's are from central differences of 0.03 Å, which soften the turning of an X–H, so that a free H₂'s or HF's reads up to about 200i cm⁻¹. "}, "known_errors": ["This sort of step missed our check against measurements. Against 4 measured apparent activation energies, of silanes with silica's OH and of water with Al–CH₃, with zero-point terms added, r²SCAN+rVV10 was off by 0.27 eV on average (31% of their mean size), and too low in 2. On the same structures the error was 0.26 eV (30%) in HSE06-D3(BJ), 0.28 eV (33%) in rev-vdW-DF2, 0.48 eV (56%) in RPBE. Of 5 differences over 0.3 eV between those cases, r²SCAN+rVV10 had the right sign in 3, and was off by 0.45 eV (55%) on average. One reference was measured in supercritical CO₂, and one is our slope through two measured rates. No barrier of a metal precursor, or on a nitride, was checked. As a rough test of energies, one molecule's ligand exchanges in r²SCAN+rVV10 released this share of a whole cycle's measured heat, which includes the film's condensation: 72% for Al₂O₃. These checks, and any counts of repeated searches, are from calculations in our DFT code, another code. On our DFT code's structures for 81 cases, VASP's barriers and energies differed from that code's by a mean 0.016 eV in r²SCAN+rVV10 (1.4% of their mean size), by 0.009 eV or less in HSE06-D3(BJ) and RPBE (under 1%), and by 0.031 eV in rev-vdW-DF2 (3%). In the 38 quickest of 64 cases that were repeated whole, r²SCAN+rVV10's values differed by a median 0.013 eV (1%). But three of those searches ended with another path or site, and had values up to fourfold, or 1.5 eV, apart.", "In 97 random steps of this kind, searched with one potential, a second search with twice the tries found a path more than 0.1 eV lower, or one with no barrier, in 16, where barriers averaged 0.9 eV. Three slower ones hadn't ended, and neither search can find a mechanism that wasn't among its routes.", "In our DFT code, a finer k-mesh moved barriers and reaction energies by under 0.01 eV on average (under 1%), and by 0.17 eV at most.", "Energies are electronic ones, extrapolated to no smearing, with no zero-point, thermal or entropy terms and no spin–orbit coupling. They hold for this slab and coverage, and the slab's size wasn't varied for this case."], "reacting_bonds": {"site_and_mechanism": "at an OH bonded to one Ge, with that group's own hydrogen", "bonds_to_form": ["H116–C124", "Ga119–O115"], "bonds_to_break": ["O115–H116", "Ga119–C124"]}, "outcome": "One saddle was found on the path.", "values": [{"quantity": "barrier", "definition": "The energy of the saddle less that of the path's start.", "eV": {"r²SCAN+rVV10": 0.74, "CCSD(T) on a cluster": 0.92, "HSE06-D3(BJ)": 0.78, "rev-vdW-DF2": 0.67, "RPBE": 0.64, "ωB97M-V on a cluster": 0.92}, "agreement": "The slab's 3 methods with dispersion span 0.11 eV, or 15% of r²SCAN+rVV10's value.", "zero_point_term_to_add_eV": {"r²SCAN+rVV10": -0.1}}, {"quantity": "saddle's energy from the gas", "definition": "The energy of the saddle less that of the reactants apart. It's negative where the saddle lies below the gas's level.", "eV": {"r²SCAN+rVV10": -0.13, "CCSD(T) on a cluster": 0.04, "HSE06-D3(BJ)": -0.05, "rev-vdW-DF2": -0.01, "RPBE": 0.84, "ωB97M-V on a cluster": 0.05}, "agreement": "The slab's 3 methods with dispersion agree on the sign, and span 0.12 eV, or 92% of r²SCAN+rVV10's value. RPBE, without dispersion, has the opposite sign to r²SCAN+rVV10. CCSD(T) on a cluster has the opposite sign to r²SCAN+rVV10. ωB97M-V on a cluster has the opposite sign to r²SCAN+rVV10.", "zero_point_term_to_add_eV": {"r²SCAN+rVV10": -0.03}}, {"quantity": "reverse barrier", "definition": "The energy of the saddle less that of the path's end.", "eV": {"r²SCAN+rVV10": 1.5, "CCSD(T) on a cluster": 1.69, "HSE06-D3(BJ)": 1.51, "rev-vdW-DF2": 1.45, "RPBE": 1.48, "ωB97M-V on a cluster": 1.65}, "agreement": "The slab's 3 methods with dispersion span 0.06 eV, or 4% of r²SCAN+rVV10's value.", "zero_point_term_to_add_eV": {"r²SCAN+rVV10": -0.11}}, {"quantity": "largest rise", "definition": "Each method's own largest rise from one state to a later one, between the reactants and the products, among the states that it calculated. In r²SCAN+rVV10 it's from the path's start to the saddle.", "eV": {"r²SCAN+rVV10": 0.74, "CCSD(T) on a cluster": 0.92, "HSE06-D3(BJ)": 0.78, "rev-vdW-DF2": 0.67, "RPBE": 0.84, "ωB97M-V on a cluster": 0.92}, "agreement": "The slab's 3 methods with dispersion span 0.11 eV, or 15% of r²SCAN+rVV10's value.", "zero_point_term_to_add_eV": {"r²SCAN+rVV10": -0.1}}, {"quantity": "adsorption energy", "definition": "The energy of the path's start less that of the reactants apart. It's negative where the gas binds, before it reacts. Only places near the reacting sites were searched.", "eV": {"r²SCAN+rVV10": -0.87, "CCSD(T) on a cluster": -0.88, "HSE06-D3(BJ)": -0.83, "rev-vdW-DF2": -0.68, "RPBE": 0.2, "ωB97M-V on a cluster": -0.88}, "agreement": "The slab's 3 methods with dispersion agree on the sign, and span 0.19 eV, or 22% of r²SCAN+rVV10's value. RPBE, without dispersion, has the opposite sign to r²SCAN+rVV10.", "zero_point_term_to_add_eV": {"r²SCAN+rVV10": 0.07}}, {"quantity": "reaction energy", "definition": "The energy of the products apart less that of the reactants apart. It's negative where the step releases energy. The surface after was relaxed from this path's end, and may not be in its lowest form.", "eV": {"r²SCAN+rVV10": -1.34, "CCSD(T) on a cluster": -1.42, "HSE06-D3(BJ)": -1.33, "rev-vdW-DF2": -1.27, "RPBE": -0.92, "ωB97M-V on a cluster": -1.36}, "agreement": "The slab's 3 methods with dispersion agree on the sign, and span 0.07 eV, or 5% of r²SCAN+rVV10's value. RPBE, without dispersion, has the same sign as r²SCAN+rVV10.", "zero_point_term_to_add_eV": {"r²SCAN+rVV10": 0.04}}, {"quantity": "reaction energy to the lowest product found", "definition": "The same equation's energy, to the lowest product of a separate search over sites and conformers, which a learned potential proposed and DFT relaxed. No path to that product was calculated. This case's series take this value. Its route or site, before it relaxed: at an OH bonded to one Ge, with that group's own hydrogen. In it O113 is bonded to Ge112 and Ga119; Ga119 is bonded to O113, C128, C120 and O105.", "eV": {"r²SCAN+rVV10": -1.78, "HSE06-D3(BJ)": -1.67, "rev-vdW-DF2": -1.63, "RPBE": -1.07}, "agreement": "The slab's 3 methods with dispersion agree on the sign, and span 0.15 eV, or 8% of r²SCAN+rVV10's value. RPBE, without dispersion, has the same sign as r²SCAN+rVV10."}, {"quantity": "reaction energy before anything leaves", "definition": "The energy of the path's end less that of the reactants apart.", "eV": {"r²SCAN+rVV10": -1.63, "CCSD(T) on a cluster": -1.65, "HSE06-D3(BJ)": -1.56, "rev-vdW-DF2": -1.47, "RPBE": -0.64, "ωB97M-V on a cluster": -1.6}, "agreement": "The slab's 3 methods with dispersion agree on the sign, and span 0.16 eV, or 10% of r²SCAN+rVV10's value. RPBE, without dispersion, has the same sign as r²SCAN+rVV10.", "zero_point_term_to_add_eV": {"r²SCAN+rVV10": 0.08}}, {"quantity": "desorption energy of what leaves", "definition": "The energy of the products apart less that of the path's end. It includes the surface's relaxation afterwards, and no barrier to it was searched for.", "eV": {"r²SCAN+rVV10": 0.28, "CCSD(T) on a cluster": 0.23, "HSE06-D3(BJ)": 0.22, "rev-vdW-DF2": 0.2, "RPBE": -0.29, "ωB97M-V on a cluster": 0.24}, "agreement": "The slab's 3 methods with dispersion agree on the sign, and span 0.08 eV, or 29% of r²SCAN+rVV10's value. RPBE, without dispersion, has the opposite sign to r²SCAN+rVV10.", "zero_point_term_to_add_eV": {"r²SCAN+rVV10": -0.04}}], "rate_constants": {"about": "log₁₀ of rates in s⁻¹ over one saddle at one site, by harmonic transition-state theory. Each takes its method's energies, and r²SCAN+rVV10's quantum vibrations of the atoms that the zero-point terms cover, with those under 50 cm⁻¹ raised to that. The spread is that of the methods with dispersion. It isn't the whole error, since tunnelling, other paths, anharmonic motion and the other atoms' entropy are left out. None is given where a barrier is too low for the theory, or from a molecule that the method binds by under 3kT. They haven't been checked against measurements, and aren't rates of growth or etching.", "tables": [{"of": "From the gas over the saddle. It's for a free site and an ideal gas at 1 Torr, and holds while adsorbed molecules mostly desorb again. None is given where they would mostly fill the site.", "rates": [{"celsius": 100, "log10_per_second": {"r²SCAN+rVV10": 2.0, "CCSD(T) on a cluster": -0.4, "HSE06-D3(BJ)": 0.9, "rev-vdW-DF2": 0.4, "RPBE": -11.2, "ωB97M-V on a cluster": -0.4}, "spread_in_decades": 2.4}, {"celsius": 200, "log10_per_second": {"r²SCAN+rVV10": 1.5, "CCSD(T) on a cluster": -0.3, "HSE06-D3(BJ)": 0.7, "rev-vdW-DF2": 0.3, "RPBE": -8.8, "ωB97M-V on a cluster": -0.4}, "spread_in_decades": 1.9}, {"celsius": 300, "log10_per_second": {"r²SCAN+rVV10": 1.3, "CCSD(T) on a cluster": -0.2, "HSE06-D3(BJ)": 0.6, "rev-vdW-DF2": 0.3, "RPBE": -7.3, "ωB97M-V on a cluster": -0.3}, "spread_in_decades": 1.6}, {"celsius": 400, "log10_per_second": {"r²SCAN+rVV10": 1.1, "CCSD(T) on a cluster": -0.2, "HSE06-D3(BJ)": 0.5, "rev-vdW-DF2": 0.3, "RPBE": -6.2, "ωB97M-V on a cluster": -0.2}, "spread_in_decades": 1.3}]}, {"of": "From the path's start over the saddle. The molecule can desorb instead, so this doesn't rank gases by how readily they react.", "rates": [{"celsius": 100, "log10_per_second": {"r²SCAN+rVV10": 4.0, "CCSD(T) on a cluster": 1.5, "HSE06-D3(BJ)": 3.4, "rev-vdW-DF2": 5.0, "RPBE": null, "ωB97M-V on a cluster": 1.5}, "spread_in_decades": 3.5}, {"celsius": 200, "log10_per_second": {"r²SCAN+rVV10": 5.8, "CCSD(T) on a cluster": 3.9, "HSE06-D3(BJ)": 5.4, "rev-vdW-DF2": 6.6, "RPBE": null, "ωB97M-V on a cluster": 3.8}, "spread_in_decades": 2.8}, {"celsius": 300, "log10_per_second": {"r²SCAN+rVV10": 7.0, "CCSD(T) on a cluster": 5.4, "HSE06-D3(BJ)": 6.6, "rev-vdW-DF2": 7.6, "RPBE": null, "ωB97M-V on a cluster": 5.4}, "spread_in_decades": 2.2}, {"celsius": 400, "log10_per_second": {"r²SCAN+rVV10": 7.9, "CCSD(T) on a cluster": 6.5, "HSE06-D3(BJ)": 7.5, "rev-vdW-DF2": 8.4, "RPBE": null, "ωB97M-V on a cluster": 6.5}, "spread_in_decades": 1.9}]}, {"of": "Backwards from the path's end over the saddle. The molecule can desorb instead, so this doesn't rank gases by how readily they react.", "rates": [{"celsius": 100, "log10_per_second": {"r²SCAN+rVV10": -7.5, "CCSD(T) on a cluster": -10.2, "HSE06-D3(BJ)": -7.6, "rev-vdW-DF2": -6.9, "RPBE": null, "ωB97M-V on a cluster": -9.6}, "spread_in_decades": 3.3}, {"celsius": 200, "log10_per_second": {"r²SCAN+rVV10": -3.6, "CCSD(T) on a cluster": -5.7, "HSE06-D3(BJ)": -3.7, "rev-vdW-DF2": -3.1, "RPBE": null, "ωB97M-V on a cluster": -5.2}, "spread_in_decades": 2.6}, {"celsius": 300, "log10_per_second": {"r²SCAN+rVV10": -1.1, "CCSD(T) on a cluster": -2.8, "HSE06-D3(BJ)": -1.1, "rev-vdW-DF2": -0.7, "RPBE": null, "ωB97M-V on a cluster": -2.4}, "spread_in_decades": 2.1}, {"celsius": 400, "log10_per_second": {"r²SCAN+rVV10": 0.7, "CCSD(T) on a cluster": -0.7, "HSE06-D3(BJ)": 0.7, "rev-vdW-DF2": null, "RPBE": null, "ωB97M-V on a cluster": -0.4}}]}]}, "notes": ["HSE06-D3(BJ)'s exact exchange is on VASP's coarser grid (PRECFOCK = Fast). "], "states": {"about": "All of these are r²SCAN+rVV10's, unless a key names another method. An atom's number is its place in the cell, and a bonded neighbour is any atom within about 1.3 times the sum of the covalent radii, which at a saddle can be a mere contact. Energies count from the surface before the step, with any arriving gas far away. An imaginary wavenumber is from DFT's curvature along a direction that the optimiser's model gave, so its size is roughly a lower limit. Stiff vibrations are the harmonic ones above 1300 cm⁻¹, of the atoms around the reacting bonds alone. A slab's gap and edges are those of the whole thin slab at its k-points, surface states and underside included, so they aren't the material's own. Where a molecule has no bound empty level, its LUMO is a state of its box. The dipole is the whole cell's, and is positive where its positive end is on top. Bader's charges are from VASP's smooth valence density, in basins that critic2 found, and in tests lay up to 0.23 e from those of our DFT code (about 6% of Si's, and 10% of H's). ", "in_order": [{"state": "the surface before the step", "is": "a minimum", "lengths_Å": {"O115–H116": 0.96}, "stiff_vibrations_per_cm": [3806], "bonded_neighbours_Å": {"O115": "H116 0.96, Ge112 1.74", "H116": "O115 0.96"}, "bader_charges_e": {"O115": -1.25, "H116": 0.66}, "gap_eV": {"r²SCAN+rVV10": 6.47, "HSE06-D3(BJ)": 7.56}, "band_edges_from_the_vacuum_eV": {"r²SCAN+rVV10": {"highest_filled": -8.07, "lowest_empty": -1.61}, "HSE06-D3(BJ)": {"highest_filled": -9.0, "lowest_empty": -1.44}}, "dipole_e_Å": 0.06}, {"state": "the arriving gas", "is": "a molecule of GaC₃H₉", "lengths_Å": {"Ga119–C124": 1.96}, "bonded_neighbours_Å": {"Ga119": "C120 1.96, C128 1.96, C124 1.96", "C124": "H126 1.09, H127 1.09, H125 1.10, Ga119 1.96"}, "bader_charges_e": {"Ga119": 1.25, "C124": -0.36}, "homo_lumo_gap_eV": {"r²SCAN+rVV10": 5.4, "HSE06-D3(BJ)": 6.14}}, {"state": "the path's start", "is": "a minimum", "energy_eV": -0.87, "lengths_Å": {"H116–C124": 3.67, "Ga119–O115": 2.25, "O115–H116": 0.96, "Ga119–C124": 1.96}, "bonded_neighbours_Å": {"O115": "H116 0.96, Ge112 1.77, Ga119 2.25", "H116": "O115 0.96", "Ga119": "C124 1.96, C128 1.97, C120 1.99, O115 2.25", "C124": "H127 1.09, H126 1.09, H125 1.09, Ga119 1.96"}, "bader_charges_e": {"O115": -1.27, "H116": 0.65, "Ga119": 1.33, "C124": -0.36, "sum over the atoms from the gas": 0.01}, "gap_eV": {"r²SCAN+rVV10": 4.2, "HSE06-D3(BJ)": 5.01}, "dipole_e_Å": 0.03}, {"state": "the saddle", "is": "a saddle", "energy_eV": -0.13, "lengths_Å": {"H116–C124": 1.44, "Ga119–O115": 2.09, "O115–H116": 1.22, "Ga119–C124": 2.15}, "angles_deg": {"O115–H116–C124": 164, "Ga119–C124–H116": 58, "H116–O115–Ga119": 61, "C124–Ga119–O115": 77}, "imaginary_wavenumber_per_cm": 1166, "bonded_neighbours_Å": {"O115": "H116 1.22, Ge112 1.73, Ga119 2.09", "H116": "O115 1.22, Ga119 1.85", "Ga119": "H116 1.85, C128 1.94, C120 1.96, C124 2.15, O115 2.09", "C124": "H125 1.09, H127 1.09, H126 1.10, Ga119 2.15"}, "bader_charges_e": {"O115": -1.25, "H116": 0.47, "Ga119": 1.38, "C124": -0.5}, "gap_eV": {"r²SCAN+rVV10": 5.1, "HSE06-D3(BJ)": 5.89}, "dipole_e_Å": 0.04}, {"state": "the path's end", "is": "a minimum", "energy_eV": -1.63, "lengths_Å": {"H116–C124": 1.09, "Ga119–O115": 1.83, "O115–H116": 2.76, "Ga119–C124": 2.89}, "bonded_neighbours_Å": {"O115": "Ge112 1.71, Ga119 1.83", "H116": "C124 1.09", "Ga119": "O115 1.83, C128 1.94, C120 1.96", "C124": "H125 1.09, H127 1.09, H116 1.09, H126 1.09"}, "bader_charges_e": {"O115": -1.26, "H116": -0.02, "Ga119": 1.43, "C124": 0.02}, "gap_eV": {"r²SCAN+rVV10": 5.52, "HSE06-D3(BJ)": 6.29}, "dipole_e_Å": 0.16}, {"state": "the surface after the step", "is": "a minimum", "lengths_Å": {"Ga119–O115": 1.82}, "bonded_neighbours_Å": {"O115": "Ge112 1.72, Ga119 1.82", "Ga119": "O115 1.82, C128 1.94, C120 1.95"}, "bader_charges_e": {"O115": -1.26, "Ga119": 1.42}, "gap_eV": {"r²SCAN+rVV10": 5.49, "HSE06-D3(BJ)": 6.29}, "band_edges_from_the_vacuum_eV": {"r²SCAN+rVV10": {"highest_filled": -7.08, "lowest_empty": -1.59}, "HSE06-D3(BJ)": {"highest_filled": -7.7, "lowest_empty": -1.42}}, "dipole_e_Å": 0.17}, {"state": "the leaving gas", "is": "a molecule of CH₄", "lengths_Å": {"H116–C124": 1.09}, "bonded_neighbours_Å": {"H116": "C124 1.09", "C124": "H116 1.09, H127 1.09, H126 1.09, H125 1.09"}, "bader_charges_e": {"H116": -0.06, "C124": 0.13}, "homo_lumo_gap_eV": {"r²SCAN+rVV10": 9.68, "HSE06-D3(BJ)": 10.15}}]}, "structures": {"about": "Positions in Å of the reacting groups and the atoms that hold them, with the vacuum along +z. The slab is periodic in its plane, so two bonded atoms may be printed a cell apart. The minima and saddles are r²SCAN+rVV10's.", "the path's start": "Ge112 1.16 11.91 15.34; O115 1.04 10.70 16.62; H116 0.74 11.05 17.47; Ga119 0.79 8.47 16.48; C120 2.56 8.12 15.64; H121 2.58 7.09 15.26; H122 3.37 8.26 16.36; H123 2.66 8.81 14.80; C124 -0.83 8.48 15.36; H125 -1.54 9.23 15.71; H126 -1.34 7.51 15.41; H127 -0.61 8.69 14.31; C128 0.65 8.26 18.44; H129 -0.26 8.71 18.84; H130 0.62 7.20 18.71; H131 1.51 8.70 18.96", "the saddle": "Ge112 0.96 11.85 15.37; O115 0.50 10.62 16.51; H116 -0.19 9.75 16.02; Ga119 1.07 8.62 16.75; C120 2.66 8.28 15.66; H121 2.63 7.25 15.30; H122 3.55 8.43 16.27; H123 2.66 8.96 14.80; C124 -0.72 8.48 15.58; H125 -1.73 8.68 15.97; H126 -0.60 7.39 15.66; H127 -0.70 8.69 14.50; C128 0.77 8.23 18.63; H129 -0.21 8.59 18.95; H130 0.83 7.16 18.83; H131 1.53 8.73 19.24", "the path's end": "Ge112 1.07 11.89 15.42; O115 0.89 10.83 16.76; H116 -1.20 9.16 16.07; Ga119 1.31 9.07 16.98; C120 2.65 8.36 15.74; H121 2.36 7.37 15.39; H122 3.60 8.28 16.29; H123 2.76 9.04 14.89; C124 -0.98 8.34 15.39; H125 -1.93 7.95 15.03; H126 -0.45 7.53 15.89; H127 -0.41 8.70 14.53; C128 0.57 8.40 18.64; H129 -0.43 8.81 18.78; H130 0.53 7.31 18.66; H131 1.19 8.73 19.48"}, "run_times": ["search for the lowest product with the learned potential PET-MAD and D3(BJ), 5 runs (117 to 131 atoms): 449 to 731 s each on 16 vCPUs (AMD EPYC, Intel Xeon).", "first guesses at the step's saddles with the learned potential PET-MAD and D3(BJ), 5 runs (117 to 131 atoms): 321 to 872 s each on 16 vCPUs (AMD EPYC, Intel Xeon).", "relaxations with a learned potential, and not DFT, 6 runs (115 to 131 atoms): 29 to 52 s each on one shared H100.", "checks of the proposed structures with the learned potential PET-MAD and D3(BJ), 6 runs (117 to 131 atoms): 31 to 523 s each on 8 vCPUs (AMD EPYC, Intel Xeon).", "search for the step's paths with the learned potential PET-MAD and D3(BJ) (131 atoms): 2,948 s on 16 vCPUs (AMD EPYC).", "searches for saddles and their ends with a learned potential, and not DFT, 3 runs (131 atoms): 35 to 207 s each on one shared H100.", "single points of a molecule or a capped cluster in HSE06-D3(BJ), ωB97M-V, r²SCAN+rVV10, in a triple-zeta basis, in PySCF, 7 runs (5 to 19 atoms): 12 to 110 s each on 8 vCPUs (AMD EPYC, Intel Xeon).", "CCSD(T) of a molecule or a capped cluster in a triple-zeta basis, with MP2 in a quadruple-zeta one, in PySCF, 4 runs (5 to 14 atoms): 9 to 223 s each on 8 vCPUs (AMD EPYC, Intel Xeon).", "CCSD(T) of a molecule or a capped cluster in a triple-zeta basis, with MP2 in a quadruple-zeta one, in PySCF, 3 runs (19 atoms): 372 to 604 s each on 16 vCPUs (AMD EPYC, Intel Xeon)."]}